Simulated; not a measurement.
{"formula": "Ba2Cu3AmO6", "space_group": "P4/mmm", "property": "Bader charges", "method": {"name": "r²SCAN+U (U = 3 eV on Cu), with Bader's analysis of the density", "program": "our DFT code", "known_error": "In our tests on over 100 crystals, our DFT code's and VASP's mean charges of an element differed by 0.01 e in the median, and by about 0.3 e at most, in perchlorates, where our DFT code's match a calculation with all the electrons."}, "notes": ["Sites are numbered by element in the order of the structure's list, and are given only where an element's atoms differ by 0.05 e or more.", "A Bader charge is not an oxidation state: in a salt it's usually smaller, and in an alloy it also counts how the atoms share the space.", "Our own script averages the atoms' charges, and gives any maximum of the density on a bond between two like atoms of a non-metal or metalloid to those atoms.", "The values leave out spin–orbit coupling.", "The remaining notes are on the crystal's structure and ground state.", "Nearly all the compounds of Am from which the hull is built are copies of like elements' compounds, so a missing competing phase is likelier than usual.", "A partly filled 5f shell has several states in r²SCAN, and a calculation can end in one that is up to 0.1 eV per atom above the lowest, with another gap and another ranking of the magnetic orders. In our tests against measurement, r²SCAN bound trivalent americium too weakly, by about 0.8 eV for each Am atom, and tetravalent by 0.4. So it can make americium divalent where it really isn't.", "The ground state's moments on americium are the spins alone, without the orbital moments that spin–orbit coupling brings. In trivalent americium, the usual kind, the orbital moment cancels the spin, so americium may really have no moment.", "r²SCAN puts the filled 5f levels of americium too high and the empty ones too low, so the real gap may be much wider than r²SCAN's, as it was by 1.5 to 2 eV in our tests of three dioxides.", "With spin–orbit coupling a gap in r²SCAN+U is usually too narrow, so it needn't be nearer the real one than the gap without.", "r²SCAN+U can choose the wrong magnetic order, or give one to a crystal that really has none."], "structure": {"cell": {"a": 3.889, "c": 11.89}, "sites": [["Ba", "2g", 0, 0, 0.1928], ["Cu", "1c", 0.5, 0.5, 0], ["Cu", "2h", 0.5, 0.5, 0.358], ["Am", "1b", 0, 0, 0.5], ["O", "2h", 0.5, 0.5, 0.1523], ["O", "4i", 0, 0.5, 0.3748]], "relaxed_in": "r²SCAN+U (U = 3 eV on Cu)", "starting_structure": "a guess, made by putting other elements into another crystal's structure, with its cell estimated from like compounds, by learned potentials and a fit to DFT's volumes"}, "values": {"mean_charges_e": {"Ba": 1.54, "Cu": 0.84, "Am": 2.1, "O": -1.28}, "charges_of_unlike_sites_e": {"Cu1": 0.37, "Cu2": 1.07, "O1": -1.32, "O2": -1.26}, "mean_basin_volumes_Å3": {"Ba": 23.8, "Cu": 13.9, "Am": 16.0, "O": 12.4}}, "ground_state": {"method": "r²SCAN+U", "program": "our DFT code", "energy_above_hull_meV_per_atom": 35, "magnetic_order": "antiferromagnetic"}, "run_times": {"this_property": ["Our DFT code, r²SCAN+U single point with Bader charges (24 atoms, 100 k-points, spin-polarised): 94 s on 16 vCPUs (Intel Xeon)."]}}